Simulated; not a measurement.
{"formula": "Ni2CuAuZn4", "space_group": "R-3m", "property": "plasma frequency and Fermi velocity", "method": {"name": "r²SCAN", "program": "The DFT code and BoltzTraP2 26.3.1", "known_error": "In our tests on 28 metals, its plasma frequencies missed the measured ones by 13% in the median and were mostly too high, most of all in the magnets Fe and FeSn, at 1.7 and 2.6 times the measured."}, "notes": ["BoltzTraP2 interpolated the bands from 1513 irreducible k-points. The sums over the Fermi surface are at 300 K, without spin–orbit coupling. The plasma frequency is Drude's, unscreened. All electrons are taken to have one mean free path λ, which isn't calculated. Correlations that make electrons heavier are left out."], "values": {"plasma_frequency_eV": 6.61, "rms_fermi_velocity_1e5_m_per_s": 7.56, "resistivity_times_mean_free_path_1e-16_ohm_m2": 8.92, "lowest_plasma_frequency_eV": 5.92, "highest_plasma_frequency_eV": 6.92, "resistivity_times_mean_free_path_along_best_axis_1e-16_ohm_m2": 8.29, "resistivity_times_mean_free_path_along_worst_axis_1e-16_ohm_m2": 10.5}, "structure": {"cell": {"a": 4.158, "c": 20.537}, "sites": [["Ni", "6c", 0, 0, 0.2493], ["Cu", "3a", 0, 0, 0], ["Au", "3b", 0, 0, 0.5], ["Zn", "6c", 0, 0, 0.1191], ["Zn", "6c", 0, 0, 0.3704]], "relaxed_in": "r²SCAN", "starting_structure": "a calculated one from the Alexandria database"}, "ground_state": {"method": "r²SCAN", "program": "dft", "energy_above_hull_meV_per_atom": 44, "magnetic_order": "none"}, "notes_on_the_results": {"notes": ["The plasma frequency is 6.92 eV in the ab plane and 5.92 along c, with a root mean square of 6.61. On their own k-mesh, these sums have 0.37 states per eV and atom at the Fermi level.", "The resistivity times λ is 8.29 × 10⁻¹⁶ Ω m² in the ab plane and 10.5 along c, with a harmonic mean of 8.92."]}, "run_times": {"this_property": ["r²SCAN single point with band energies, 2 runs (8 atoms, 500 k-points): 16 s (bands at 98 k-points) and 25 s (bands at 213 k-points) on 4 vCPUs (AMD EPYC).", "r²SCAN single point with band energies, 5 runs (8 atoms, 500 k-points): from 11 s (bands at 512 k-points) to 20 s (bands at 1,513 k-points) on 16 vCPUs (AMD EPYC), summing to 68 s.", "BoltzTraP2, band interpolation and Boltzmann transport, 4 runs (8 atoms, 6 bands): from 13 s (512 irreducible k-points) to 22 s (1,513 irreducible k-points) on 4 vCPUs (AMD EPYC), summing to 64 s.", "Together these used 25 vCPU-minutes."]}}